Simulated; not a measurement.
{"formula": "Ca3MgAl", "space_group": "Pm-3m", "property": "orbital make-up of the electronic states", "method": {"name": "r²SCAN, with Löwdin's projections of the states", "program": "our DFT code", "known_error": "In our tests on 61 crystals, our DFT code and VASP agreed within 0.05 eV on a centre and 1 point on a share nine times in ten, but another choice of orbitals often changes a share by 10 to 60% of itself, and typically moves a centre by 0.1 eV, or by 0.3 for an early metal's d and 0.7 for a metal's p."}, "notes": ["Our DFT code projects the states on free atoms' orbitals, made orthogonal by Löwdin's method, and our own script averages over energy, so counts and shares are approximate.", "A shell's centre is the mean energy of the middle 80% of its filled states, over all its element's atoms, and its marks are the means around their 10% and 90% points. Its count includes its share of the bonds, so a formally empty shell has one too.", "Energies are from the Fermi level, and states are counted down to −17 eV. A shell may have gaps between its marks, so its centre is a mean and needn't be a level. Weight in a distant band can pull a mark far out, and the centre too.", "Densities of states are of both spins, and are converged to about 5%, except beside narrow peaks and in dips. Those at the Fermi level are averaged over about 0.1 eV, so beside a steep edge they take in its tail.", "The rest of the states lies in shells that aren't named, such as most elements' outer s, or in no orbital, as between the atoms. Most metals' empty p shells aren't projected on, so their neighbours' counts and shares take in part of that weight.", "The empty d shell of Ca is projected on for the shares, and not for the counts.", "The d shell of Ca is wide enough to take in part of the neighbours' states, so its weight at the Fermi level can be too high."], "structure": {"cell": {"a": 7.771}, "sites": [["Ca", "1a", 0, 0, 0], ["Ca", "8g", 0.2701, 0.2701, 0.2701], ["Mg", "3d", 0.5, 0, 0], ["Al", "3c", 0, 0.5, 0.5]], "relaxed_in": "r²SCAN", "starting_structure": "a calculated one from the Alexandria database"}, "values": {"filled_shells": {"Al 3p": {"electrons_per_atom": 3.6, "centre_eV": -1.09, "lower_mark_eV": -2.7, "upper_mark_eV": -0.3}}, "states_at_the_fermi_level_per_eV_per_atom": 0.64, "mean_states_per_eV_per_atom_in_ranges_from_the_fermi_level": {"−1.5 to 0 eV": 0.68, "−0.3 to 0 eV": 0.67, "0 to 0.3 eV": 0.65, "0 to 1.5 eV": 0.74}, "shares_at_the_fermi_level_percent": {"Ca 3d": 51, "Al 3p": 19, "the rest": 30}, "states_at_the_fermi_level_per_eV_per_atom_of_its_element": {"Ca 3d": 0.54, "Al 3p": 0.61}}, "ground_state": {"method": "r²SCAN", "program": "our DFT code", "energy_above_hull_meV_per_atom": 72, "magnetic_order": "none"}, "notes_on_the_results": {"notes": ["Within 1.5 eV of the Fermi level the density of states, per eV and atom and averaged over about 0.1 eV, is highest (1.12) at +1.20 eV. Within 1.5 eV of the Fermi level it is lowest (0.40) at −1.35 eV.", "The remaining notes are on the crystal's structure and ground state.", "Another structure of this formula, one from Alexandria in space group Cmcm, lies 28 meV per atom below the crystal."]}, "run_times": {"this_property": ["Our DFT code, r²SCAN single point with density of states, 2 runs (15 atoms, 5×5×5 k-mesh, 9×9×9 k-mesh for the density of states): 15 to 21 s each on 16 vCPUs.", "Of these, the runs added for the analysis of the shells (methods run: r²SCAN) used 4.0 vCPU-minutes.", "Of these, the runs added for the analysis of the Fermi level (methods run: r²SCAN) used 5.6 vCPU-minutes.", "A calculation may also rest on runs that weren't added for it."]}}